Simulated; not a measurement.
{"film": "amorphous In–Ga oxide (In:Ga = 3:1)", "defect": "one added H", "method": "Plane-wave PAW DFT in VASP 6.6.1, with the potentials In_d, Ga_d_GW, Zn, O and H, at 450 eV, in a periodic amorphous cell of about 72 metal atoms, made self-consistent at the one k-point (¼, ¼, ¼). Each run begins with a rough one in PBEsol, which in a charged cell gives a BRMIX warning, as it starts from neutral atoms. Every run is a single point at a structure that r²SCAN relaxed in our DFT code, in a cell that a learned potential had quenched. A defect's structure is a minimum from a search about one site. It needn't be the lowest there, nor its charge the stable one. The cell has one defect for about 100 O, and a uniform background cancels any charge. Its O are matched to the perfect film's by the least movement, which also names any vacant site, and a distance from the defect is from the nearest of that site and its H. r²SCAN and LAK are meta-GGAs, and HSE06 is a screened hybrid. A quadrupole coupling, as NMR sees it, is C_Q = eQV_zz/h, where V_zz is the largest principal value in size of the electric field gradient at the nucleus, with the atoms at rest and no spin. η is that tensor's asymmetry, from 0 to 1, and near 1 the sign of C_Q means little. Q is 2.85783 for ²H, −25.58 for ¹⁷O, 772 for ¹¹⁵In, 107 for ⁷¹Ga and 122 for ⁶⁷Zn, in mb (Pyykkö, Mol. Phys. 116, 1328, 2018), the last good to 8%. The cores are frozen, so their polarisation is left out. The atoms described are any H, any hydroxyl's O, the nearest metal to any H on metal and, where electrons are trapped, the nearby metal or pair of metals whose spheres gain most s electrons in r²SCAN. Beside an H, those must also match the metals that hold the electrons in our DFT code. If that leaves no O or no metal, the most changed one is added, which is that within 4 Å whose 1s level the defect moves most, up or down. In, Ga and Zn count as bonded to O within 2.65, 2.35 and 2.5 Å, and to H within 2.45, 2.2 and 2.25, and H to O within 1.3.", "film's_making": "The film is modelled by 8 cubic, periodic and stoichiometric cells of 180 atoms, with no surface and no hydrogen of their own. A learned potential cooled each from a melt, at 10 K/ps from 1,900 to 700 K, at no pressure. r²SCAN relaxed the cells to zero pressure, though a cube keeps a shear stress of about 1 GPa, and aged them: it put a vacancy (neutral, and +2) or a proton at each O, or a hydride beside each metal atom, relaxed, undid that and relaxed again, and kept any form that was over 0.04 eV lower with no O–O or metal–metal bond. A wider search can still find lower ones. A sputtered or ALD film isn't made so, and its structure may differ.", "known_errors": "Against PySCF's r²SCAN with all electrons in 11 small molecules, the gradients at In, Ga and Zn were on average 10 to 12% too small with the usual potentials, and 2 to 4% with semicore ones, which free the next s and p shells. With either they were about 4% too small at O, and 3% too large at H. In four cells of amorphous InGaZnO₄, semicore potentials raised In's by 10%, Ga's by 9% and Zn's by 4%. No value here is corrected for that. In five defects' cells with the usual potentials, a cutoff of 600 eV or four k-points moved an element's in r²SCAN by under 1% on average. No larger cell was tried, and no second code has repeated a film.", "lab_check": "Against seven measured couplings of Zn, Ga and O in crystalline oxides and hydroxides, r²SCAN's median miss was 20%, which misses our bar of 15%, LAK's 20% and HSE06's 18%. r²SCAN's were 20 to 26% too small at three Ga, 43% at the one Zn, and up to 17% too large at three O. With semicore potentials, which we tried afterwards, its median miss was 18%. We found none at In or H, or in a film.", "series": "Quadrupole couplings: added H atoms in amorphous In–Ga oxide (In:Ga = 3:1)", "cell": {"name": "cell 1, site 98", "atoms_with_no_defect": "In54 Ga18 O108", "side_Å": 13.27, "film's_density_g/cm³": 6.51}, "charge": "−1", "hydrogen_is": "a hydroxyl", "atoms_within_4_Å_of_the_defect_or_described_below,_by_their_numbers_in_this_cell,_xyz_in_Å": "H 180: 0.00 0.00 0.00; O 179: 0.10 -0.29 0.92; O 112: -1.11 -0.20 -2.26; In 24: -0.73 -2.26 1.15; O 171: 2.61 -0.12 -0.43; In 21: 2.13 0.20 1.56; O 123: -2.44 -1.21 0.27; O 170: -0.07 2.37 -1.46; O 98: 1.39 2.17 1.29; O 80: 0.63 -2.98 -0.26; In 27: -2.64 0.45 1.74; Ga 57: -0.22 1.25 -2.94; In 28: 2.20 -2.03 -1.40; O 158: -2.95 1.48 -0.19; In 29: 1.90 2.75 -0.75; In 9: -3.12 -0.28 -1.47; O 152: -1.67 -1.17 2.83; O 103: -1.21 1.76 2.88; Ga 64: -0.06 3.03 2.06; In 52: -0.06 0.12 3.82; O 157: 1.02 -1.84 -3.22; In 20: -1.92 3.24 -0.82; In 22: 1.82 -2.37 3.68", "about_this_form": ["In r²SCAN this form's highest filled level lies over the conduction edge or within 0.3 eV of it, so in a larger cell the band may take its electrons.", "Its H is bonded as at charge +1, and metals nearby trap the two further electrons. Except in Ga-rich films with no In, such forms nearly always lie over their site's form at +1 in HSE06, even with the Fermi level at the conduction edge."], "nuclei": [{"nucleus": "²H of atom 180", "is": "a hydroxyl's H", "neighbours_(and_how_many_O_each_metal_has)": "nearest O at 0.972 and 2.53 Å; its O has In at 2.15 Å (6 O), In at 2.19 Å (5 O)", "C_Q_MHz": {"r²SCAN": 0.285, "LAK": 0.286, "HSE06": 0.286}, "η": {"r²SCAN": 0.04, "LAK": 0.04, "HSE06": 0.04}}, {"nucleus": "¹⁷O of atom 179", "is": "a hydroxyl's O", "neighbours_(and_how_many_O_each_metal_has)": "In at 2.15 Å (6 O), In at 2.19 Å (5 O); H at 0.972 Å", "from_the_defect_Å": 0.97, "in_the_perfect_film": "In at 2.08 Å (5 O), In at 2.17 Å (5 O), In at 2.22 Å (7 O), In at 2.28 Å (6 O)", "moved_from_there_Å": 1.99, "in_the_perfect_film_in_r²SCAN": {"C_Q_MHz": 1.62, "η": 0.63}, "C_Q_MHz": {"r²SCAN": -6.83, "LAK": -7.11, "HSE06": -6.78}, "η": {"r²SCAN": 0.47, "LAK": 0.38, "HSE06": 0.52}}, {"nucleus": "¹¹⁵In of atom 52", "is": "a metal with a share of the trapped electrons", "neighbours": "O at 2.15, 2.18, 2.21 and 2.29 Å; nearest metal In at 3.12 Å", "from_the_defect_Å": 3.82, "in_the_perfect_film": "O at 2.08, 2.09, 2.13, 2.17 and 2.29 Å; nearest metal In at 3.29 Å", "moved_from_there_Å": 0.3, "s_electrons_gained_in_r²SCAN": 0.12, "in_the_perfect_film_in_r²SCAN": {"C_Q_MHz": -139, "η": 0.56}, "C_Q_MHz": {"r²SCAN": 153, "LAK": 162, "HSE06": 163}, "η": {"r²SCAN": 0.71, "LAK": 0.65, "HSE06": 0.68}}, {"nucleus": "¹¹⁵In of atom 22", "is": "a metal with a share of the trapped electrons", "neighbours": "O at 2.15, 2.15, 2.16, 2.30 and 2.44 Å; nearest metal In at 3.12 Å", "from_the_defect_Å": 4.74, "in_the_perfect_film": "O at 2.11, 2.13, 2.13, 2.22, 2.34, 2.55 and 2.60 Å; nearest metal In at 3.25 Å", "moved_from_there_Å": 0.26, "s_electrons_gained_in_r²SCAN": 0.07, "in_the_perfect_film_in_r²SCAN": {"C_Q_MHz": -159, "η": 0.79}, "C_Q_MHz": {"r²SCAN": -99, "LAK": -94, "HSE06": -101}, "η": {"r²SCAN": 0.91, "LAK": 0.67, "HSE06": 0.82}}], "other_atoms_within_4_Å": {"columns": "the atom (and its neighbours), its distance from the defect in Å, C_Q in MHz in the perfect film in r²SCAN, the same here in r²SCAN, LAK and HSE06, and η here in r²SCAN", "rows": ["O 112 (In2Ga) 2.53 5.08 4.28 3.96 4.50 0.93", "In 24 (6 O) 2.64 -133 135 133 141 0.42", "O 171 (In3) 2.65 3.26 2.92 2.64 3.18 0.32", "In 21 (5 O) 2.65 -60 177 170 181 0.66", "O 123 (In4) 2.74 2.20 1.86 1.74 1.97 0.46", "O 170 (In2Ga) 2.78 6.09 5.80 5.38 6.07 0.40", "O 98 (In2Ga) 2.88 5.01 4.56 4.29 4.74 0.59", "O 80 (In3) 3.06 5.33 4.18 3.79 4.49 0.18", "In 27 (6 O) 3.19 -187 -184 -182 -195 0.86", "Ga 57 (4 O) 3.20 19.0 20.5 20.4 21.0 0.38", "In 28 (6 O) 3.31 122 149 146 156 0.47", "O 158 (In4) 3.31 1.82 2.46 2.35 2.54 0.33", "In 29 (5 O) 3.42 227 193 191 205 0.56", "In 9 (6 O) 3.46 -120 -195 -194 -204 0.65", "O 152 (In4) 3.49 2.18 -1.65 -1.59 -1.75 0.88", "O 103 (In3Ga) 3.58 0.97 -1.20 -1.11 -1.28 0.43", "Ga 64 (4 O) 3.66 17.6 -14.5 -14.5 -15.1 0.76", "O 157 (In4) 3.85 2.26 2.30 2.17 2.41 0.86", "In 20 (6 O) 3.85 -99 -116 -115 -122 0.51"]}, "run_times": ["r²SCAN ground state, with core levels and field gradients, in VASP, 2 runs (180 to 181 atoms): 640 to 933 s each on 16 vCPUs (AMD EPYC, Intel Xeon).", "LAK ground state, with core levels and field gradients, in VASP (181 atoms): 1,084 s on 16 vCPUs (AMD EPYC).", "HSE06 ground state, with core levels and field gradients, in VASP (181 atoms): 3,561 s on 16 vCPUs (AMD EPYC)."]}